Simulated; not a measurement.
{"formula": "PtAg3Au12", "space_group": "P4/mmm", "property": "Bader charges", "method": {"name": "r²SCAN, with Bader's analysis of the density", "program": "our DFT code", "known_error": "In our tests on over 100 crystals, our DFT code's and VASP's mean charges of an element differed by 0.01 e in the median, and by about 0.3 e at most, in perchlorates, where our DFT code's match a calculation with all the electrons."}, "notes": ["Sites are numbered by element in the order of the structure's list, and are given only where an element's atoms differ by 0.05 e or more.", "A Bader charge is not an oxidation state: in a salt it's usually smaller, and in an alloy it also counts how the atoms share the space.", "Our own script averages the atoms' charges, and gives any maximum of the density on a bond between two like atoms of a non-metal or metalloid to those atoms.", "Electrons between the atoms, as in an electride, count as an atom's unless the density has a maximum there.", "The values leave out spin–orbit coupling."], "structure": {"cell": {"a": 4.112, "c": 16.375}, "sites": [["Pt", "1a", 0, 0, 0], ["Ag", "1b", 0, 0, 0.5], ["Ag", "2g", 0, 0, 0.2475], ["Au", "1c", 0.5, 0.5, 0], ["Au", "1d", 0.5, 0.5, 0.5], ["Au", "2h", 0.5, 0.5, 0.2484], ["Au", "4i", 0, 0.5, 0.1227], ["Au", "4i", 0, 0.5, 0.374]], "relaxed_in": "r²SCAN", "starting_structure": "a calculated one from the Alexandria database"}, "values": {"mean_charges_e": {"Pt": -0.11, "Ag": 0.3, "Au": -0.07}, "charges_of_unlike_sites_e": {"Au1": 0.03, "Au2": -0.1, "Au3": -0.09, "Au4": -0.03, "Au5": -0.1}, "mean_basin_volumes_Å3": {"Pt": 17.4, "Ag": 15.1, "Au": 17.8}}, "ground_state": {"method": "r²SCAN", "program": "our DFT code", "energy_above_hull_meV_per_atom": 9, "magnetic_order": "none"}, "run_times": {"this_property": ["Our DFT code, r²SCAN single point with Bader charges (16 atoms, 768 k-points): 21 s on 16 vCPUs (AMD EPYC)."]}}